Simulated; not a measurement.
{"formula": "MoS2", "space_group": "P6_3/mmc", "property": "point defect", "of": {"defect": "interstitial Ni"}, "method": {"name": "HSE06 supercell at one k-point, with the atoms relaxed from where r²SCAN+rVV10 left them after a search in PBEsol, and corrected for its size, with r²SCAN+rVV10's changes of energy in a larger supercell of 114 atoms", "program": "VASP 6.6.1, with our DFT code for the band gap and the permittivities, and pydefect 0.10.1 for the correction", "known_error": "Twelve levels of V to Ni in five semiconductors, none an oxide or halide, lay 0.2 eV too near the valence band on average and up to 0.75; those tests had no larger supercell and no relaxation in the hybrid. This method failed a later check on impurities of many sorts, though it would have passed without the cases in Ge. It missed 11 of 52 measured levels, and we allowed at most a fifth. With each missed one put at a band edge, it was off by 17% of the gap on average, and a guess of mid-gap by 24%. That leaves out 54 more, which it hadn't settled or hadn't been run for. Of the 33 in hosts other than Ge it missed 2, and was off by 9%, against that guess's 24%."}, "notes": ["Charges from +4 to 0 were calculated, in a supercell of 54 atoms whose images lie 9.5 Å apart. There, at one mean-value k-point, away from Γ, VASP relaxed 27 defect structures with PBEsol, and then, with r²SCAN+rVV10, the best at each charge that the defect held. A relaxation stops, often at its first step in the second functional, once it is predicted to gain under 4 meV more in the first or 8 meV in the second, and that gain is counted. One that runs out of steps may have up to 50 meV left. The size correction (after Kumagai and Oba) uses a static permittivity of 5.8 to 14.8 by axis.", "Only its likeliest places were calculated, so a lower one may have been missed. Only the nearest neighbours are listed, so longer bonds may be left out."], "caution": "Some of these results are doubtful; see the notes after them.", "structure": {"cell": {"a": 3.173, "c": 12.435}, "sites": [["Mo", "2c", "1/3", "2/3", 0.25], ["S", "4f", "1/3", "2/3", 0.6249]], "relaxed_in": "r²SCAN+rVV10", "starting_structure": "a measured one from the Crystallography Open Database"}, "values": {"host_band_gap_eV": 1.45, "stable_charges": [1, 0], "further_charges_may_be_stable": true, "transition_levels": [{"charges": "+1/0", "above_valence_band_eV": 0.49, "below_conduction_band_eV": 0.97}], "capture_of_a_carrier": {"charge_before": 1, "captures": "electron", "zero_phonon_line_eV": 0.97, "relaxation_energy_eV": 0.16, "mean_phonon_energy_meV": 38, "huang_rhys_factor": 4.3, "classical_barrier_to_nonradiative_capture_eV": 0.99, "emission_peak_if_radiative_eV": 0.8, "emission_width_at_300_K_eV": 0.23}}, "ground_state": {"method": "r²SCAN+rVV10", "program": "our DFT code", "energy_above_hull_meV_per_atom": 0, "magnetic_order": "none"}, "notes_on_the_results": {"notes": ["VASP then relaxed the perfect cell and three of the defect's structures in HSE06, on the same lattice but without dispersion forces. The perfect cell's atoms moved by up to 0.02 Å, which gained 0.19 eV, and the defect's structures were given the same moves beforehand. The valence-band top is the perfect cell's highest level, moved by r²SCAN's step from its k-point to the true top. The gap of 1.45 eV is HSE06's by our DFT code on r²SCAN's structure, less the 0.02 eV by which relaxing narrowed it at the cell's k-point.", "With r²SCAN+rVV10, VASP also relaxed the states that are stable or nearly so in a larger supercell, of 114 atoms whose images lie 13.8 Å apart, and corrected them likewise. That changed their energies by +0.07 eV at +1 and −0.01 eV at 0. HSE06 wasn't run in that cell, and its energies at those charges are given the same changes.", "As the Fermi level rises through the gap, the defect's charge goes from +1 to 0. (+1/0) lies 0.49 eV above the valence-band top and 0.97 eV below the conduction-band bottom. No negative state was found to be stable in the gap.", "Counting from the valence-band top, the study from r²SCAN+rVV10's energies, in HSE06's gap of 1.47 eV on r²SCAN's structure, has (+1/0) at 0.16 eV.", "At a charge of +1, with one unpaired electron and 63% of the atoms' spin on one Ni, it has 4 S at 2.15 to 2.22 Å. At a charge of 0, it has 4 S at 2.12 to 2.17 Å and 1 Mo at 2.58 Å.", "The defect's own relaxation in HSE06 gained 0.01 eV at +2, 0.10 eV at +1 and 0.00 eV at 0.", "At a charge of +1 the defect can capture an electron from the conduction-band bottom, which frees 0.97 eV. The atoms then move, by 1.8 amu^½ Å in mass-weighted distance, and give 0.16 eV to phonons, so the emission peaks at 0.80 eV. By the forces that set off that motion, the phonons' mean energy is 38 meV, and so the Huang–Rhys factor is 4.3. That makes the band 0.19 eV wide at half its height in the cold, and 0.23 eV at 300 K. The two states' parabolas cross 0.99 eV up, which is the classical barrier to capture without light. Any error in HSE06's gap passes into these energies. Stiff modes rule the phonons' mean energy, so the Huang–Rhys factor is a lower bound. This isn't the light of a transition within Ni's own d or f shells, which wasn't calculated. In our one test, HSE06 put the emission of C in GaN 0.6 eV too low.", "Where Ni has a partly filled d or f shell, its levels are less sure, since its starting structures and spins come from semilocal functionals, and a hybrid too can misplace such a shell. No run was made at a negative charge, since the search stops where PBEsol shows no level of the defect's own for more electrons, so such a state isn't ruled out.", "The functionals r²SCAN+rVV10, HSE06 and DD-RSH-CAM agree that this defect can turn positive (a donor level), but not on its charges: in r²SCAN+rVV10 and HSE06 it is stable at a charge of +1 and 0; in DD-RSH-CAM at +2, +1 and 0. A level counts here however deep it is, and needn't dope the crystal. Further charges may be stable in each. The one level that can be compared is (+1/0): r²SCAN+rVV10 and HSE06 put it 11% and 34% of the way up their gaps, and differ by 23% of the gap. Levels that aren't settled in DD-RSH-CAM are left out of this comparison, and the functionals may differ more on those. These results aren't independent: each hybrid starts from r²SCAN+rVV10's structures and spins and tries no other charge, and r²SCAN+rVV10 takes HSE06's band edges.", "Across a series of dopants between the atoms in this crystal, r²SCAN+rVV10 and HSE06 mostly agree on the trend of the levels that both give as values. Among 18 dopants, 64 pairs of those levels have the same charges and lie at least 5% of the gap apart in some functional, and both put 55 of these pairs in the same order. That leaves out any level that one of them doesn't settle, on which they may agree less. On whether a dopant can turn positive, negative, both or neither anywhere in the gap, they agree for 22 of the 23 whose stable charges both give. DD-RSH-CAM has too few of those levels to be compared.", "The remaining notes are on the crystal's structure and ground state.", "At its size, the gap in r²SCAN+rVV10 is typically 20 to 40% too narrow, by our tests, and can be under half the real one."]}, "run_times": {"this_property": ["Our DFT code, r²SCAN single point, 2 runs (6 atoms): 4 s (98 k-points) and 9 s (432 k-points) on 4 vCPUs (Intel Xeon).", "Our DFT code, r²SCAN single point with band energies, 4 runs (6 atoms): from 7 s (98 k-points, bands at 8 k-points) to 11 s (98 k-points, bands at 79 k-points) on 4 vCPUs (Intel Xeon), summing to 34 s.", "Our DFT code, HSE06 single point with band energies (6 atoms, 243 k-points, bands at 4 k-points): 47 s on 16 vCPUs (Intel Xeon).", "Our DFT code, r²SCAN DFPT Γ-point phonons, permittivity and Born charges with their ground state (6 atoms, 243 k-points, further k-points of its own for the field's response): 12 s on 16 vCPUs (Intel Xeon).", "pydefect, finite-size charge corrections, 31 runs: 2 to 3 s each on 4 vCPUs (AMD EPYC), summing to 77 s.", "Its runs, timed or not, include those on the perfect crystal, and the semilocal search for the defect's structures."]}}